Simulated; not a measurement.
{"formula": "La4IrSn", "space_group": "P2_1/m", "property": "Mössbauer parameters", "of": {"nucleus": "193Ir"}, "method": {"name": "r²SCAN", "program": "dft", "known_error": "These runs use the DFT code's usual PAW data, as the ground state did."}, "notes": ["The hyperfine field rests on the calculated magnetic order, leaves out its orbital and dipolar parts, which can be as large, and isn't given as a value. It has hardly been tested at this nucleus, and may be several times off.", "Spin–orbit coupling is left out, which can move the gradients at and beside Ir and Sn. In our tests it moved some heavy elements' by next to nothing, and Bi's in Bi₂Se₃ by over half.", "The gradients are those of the magnetic state, whose order, uneven filling of the orbitals or slight distortion can give a site a gradient or an asymmetry that the structure's symmetry forbids.", "Where the asymmetry is near 1, the signs and Vzz's axis say little."], "caution": "The crystal's structure or ground state is in some doubt; see the notes after the results.", "values": {"sites": {"Ir": {"isomer_shift_mm_per_s": 2.96, "quadrupole_splitting_mm_per_s": 3.35, "Vzz_1e21_V_per_m2": 19.0, "asymmetry": 0.96, "Vzz_axis": "at 42° to its shortest bond (to La)", "contact_hyperfine_field_T": null}}}, "structure": {"cell": {"a": 6.484, "b": 7.209, "c": 8.413, "beta": 95.16}, "sites": [["La", "2e", 0.102, 0.25, 0.0671], ["La", "2e", 0.8426, 0.25, 0.6267], ["La", "4f", 0.3978, 0.5052, 0.7801], ["Ir", "2e", 0.6811, 0.25, 0.9392], ["Sn", "2e", 0.2868, 0.25, 0.4446]], "relaxed_in": "r²SCAN", "starting_structure": "a calculated one from the Alexandria database"}, "ground_state": {"method": "r²SCAN", "program": "dft", "energy_above_hull_meV_per_atom": 66, "magnetic_order": "antiferromagnetic"}, "notes_on_the_results": {"notes": ["The parameters are for atoms at rest. Velocities are for the γ ray of 73 keV. The splitting has the sign of eQVzz, for the ground level's tabulated quadrupole moment Q of +751 mb (Stone, IAEA, INDC(NDS)-0833, 2021).", "At Ir the calculation gives a contact hyperfine field of size 9.9 T.", "By Löwdin's projections in the DFT code, Ir's d orbitals hold 8.01 electrons, and dxy + dx²−y² − (dxz + dyz)/2 − dz² is +0.04, with z along the axis of Vzz. These counts move charge from anions to cations, so they compare only between sites with like neighbours, and to about 0.03 electron. A positive imbalance makes Vzz more positive, but uneven p orbitals, which aren't counted, often outweigh it.", "The isomer shift is against Ir metal, from the density at the nucleus by a straight line that is fitted to the measured shifts of 7 sites. So few sites make the known error itself unsure, and five of them are complex ions, which we calculated in salts of our own choice.", "The remaining notes are on the crystal's structure and ground state.", "DFT often gives a metal weak moments that the real one lacks, so this one's may not be real."]}, "run_times": {"this_property": ["r²SCAN single point with electric field gradients (12 atoms, 480 k-points, spin-polarised): 5.7 min on 16 vCPUs (Intel Xeon).", "r²SCAN single point with electric field gradients on a coarser k-mesh as a check (12 atoms, 252 k-points, spin-polarised): 4.2 min on 16 vCPUs (Intel Xeon).", "r²SCAN single point, 2 runs (12 atoms, 252 k-points, spin-polarised): 1.9 to 11 min each on 16 vCPUs.", "Together these used 6.1 vCPU-hours."]}}